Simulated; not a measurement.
{"formula": "BiCuSe2", "space_group": "Pnma", "property": "refractive index and optical absorption", "method": {"name": "r²SCAN with spin–orbit coupling, by independent particles, with the shift that would give HSE06's gap without the coupling, and without excitons, local fields or phonons", "program": "dft", "known_error": "In our tests it missed 15 measured gaps of compounds of Tl, Pb or Bi by 0.4 eV on average, mostly too low, and eight refractive indices were 4% too high."}, "notes": ["Each transition is smeared by 0.1 eV, which limits how well an onset is placed.", "The remaining notes are on the crystal's structure and ground state.", "The ground state's band edges weren't searched for again with spin–orbit coupling, so its gap with that may be too wide. The ground state's two gaps alone don't show whether spin–orbit coupling has inverted the bands.", "r²SCAN+rVV10 puts Cu's and Ag's filled d levels too high, so such a compound's gap is typically 0.6 to 1.1 eV too narrow, and can close.", "With spin–orbit coupling a gap in r²SCAN+rVV10 is usually too narrow, unless the bands are inverted, so it needn't be nearer the real one than the gap without."], "caution": "The crystal's structure or ground state is in some doubt; see the notes after the results.", "structure": {"cell": {"a": 6.484, "b": 4.082, "c": 14.851}, "sites": [["Bi", "4c", 0.2299, 0.25, 0.0572], ["Cu", "4c", 0.2485, 0.25, 0.8289], ["Se", "4c", 0.1347, 0.25, 0.4002], ["Se", "4c", 0.3812, 0.25, 0.6774]], "relaxed_in": "r²SCAN+rVV10", "starting_structure": "a calculated one from the Open Quantum Materials Database"}, "values": {"refractive_index_at_long_wavelengths": 4.03, "electronic_permittivity": 16.2, "refractive_index_at_589_nm": 4.04, "refractive_index_at_589_nm_by_polarisation": {"along a": 4.02, "along b": 4.05, "along c": 4.06}, "birefringence_at_long_wavelengths": 0.28, "birefringence_at_589_nm": 0.036, "abbe_number": null, "onset_of_direct_absorption_at_1_per_μm_eV": 0.98, "onset_above_band_gap_eV": 0.15, "onset_of_direct_absorption_at_10_per_μm_eV": 1.21, "direct_absorption_at_589_nm_per_μm": 46, "efficiency_of_an_ideal_solar_cell_0.5_μm_thick_by_direct_absorption_percent": 24.4}, "ground_state": {"method": "r²SCAN+rVV10", "program": "dft", "energy_above_hull_meV_per_atom": 26, "magnetic_order": "none"}, "notes_on_the_results": {"notes": ["Every transition is moved up by 0.48 eV, which without the coupling would make the least direct gap 1.22 eV, as in HSE06. The coupling narrows r²SCAN's least direct gap by 0.23 eV, to 0.50 eV, which the shift makes 0.98 eV. It narrows r²SCAN's band gap by 0.17 eV, and the same change turns the 1.00 eV in HSE06 into 0.83 eV.", "The polarisations' onsets lie close together: their spread, from where one reaches 1 per μm to where all do, is 0.03 eV.", "Up to 8 eV, the mean ε₂, smoothed, has a peak of 18 at 2.0 eV.", "Light of 589 nm lies above the direct gap, so the index there is the real part of a complex one, which we haven't tested and which can change fast with the wavelength. The mean index doesn't rise from 656 nm to 486, where it is 4.62 and 3.48, so it has no Abbe number.", "Sunlight (AM1.5G) offers 52.8 mA/cm² above the band gap of 0.83 eV, of which a film 500 nm thick on a mirror, with no reflection at its front, absorbs 48.5 by direct transitions. With only the radiative loss of a perfect absorber with that gap, a film's efficiency would be 24.4%.", "Without the coupling, by the same functional and shift, absorption would reach 1 per μm at 1.35 eV, which is 0.35 eV above its band gap of 1.00 eV; the spread between polarisations would be 0.10 eV; at 589 nm the absorption would be 36 per μm and the index 4.76; a film's efficiency would be 22.7%.", "The remaining notes are on the crystal's structure and ground state.", "Learned potentials relaxed some other structures of this formula and put them higher, and DFT didn't calculate them, so one may still be lower."]}, "run_times": {"this_property": ["r²SCAN single point, 2 runs (16 atoms): 14 s (24 k-points) and 27 s (100 k-points) on 4 vCPUs (AMD EPYC).", "r²SCAN single point with band energies, 2 runs (16 atoms, 64 k-points): 12 s (bands at 27 k-points) and 23 s (bands at 95 k-points) on 16 vCPUs (AMD EPYC).", "r²SCAN single point with band energies (16 atoms, 64 k-points, bands at 6 k-points): 31 s on 4 vCPUs (AMD EPYC).", "HSE06 single point with band energies (16 atoms, 64 k-points, bands at 2 k-points): 58 s on 32 vCPUs (AMD EPYC).", "HSE06 single point (16 atoms, 64 k-points): 2.4 min on 32 vCPUs (AMD EPYC).", "r²SCAN+SOC single point with band energies (16 atoms, 48 k-points, with a search for the band edges over many further k-points): 43 s on 16 vCPUs (AMD EPYC).", "r²SCAN+SOC ground state and band symmetries (16 atoms, 48 k-points): 3.8 min on 16 vCPUs (AMD EPYC).", "r²SCAN+SOC single point with independent-particle optics (16 atoms, 120 k-points, 960-point k-mesh for the optics, 144 empty bands): 44 min on 32 vCPUs (AMD EPYC).", "r²SCAN single point with independent-particle optics (16 atoms, 120 k-points, 960-point k-mesh for the optics, 72 empty bands): 3.3 min on 16 vCPUs (AMD EPYC).", "r²SCAN single point with independent-particle optics (16 atoms, 84 k-points, 72 empty bands): 23 min on 4 vCPUs (AMD EPYC).", "Together these used 29 vCPU-hours."]}}